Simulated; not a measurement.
{"formula": "CoBe", "space_group": "Pm-3m", "property": "optical response and colour of a metal", "method": {"name": "r²SCAN", "program": "dft", "known_error": "In our tests on 21 metals, its reflectance near 633 nm missed the measured one by 4 percentage points in the median, but by 19 to 28 in copper, TiN and AuAl₂, and in an earlier test by 38 in VN."}, "notes": ["The spectrum is that of independent particles, without local fields or spin–orbit coupling. The free electrons' damping isn't calculated, but taken as 0.1 eV. The transitions between bands are smeared by 0.1 eV, and their lifetimes, which would smooth peaks and dips, are left out.", "A reflectance is a flat surface's at normal incidence, and the colour is that of its mirror reflection in daylight. They and ε are means over polarisations. The film is free-standing and has that mean ε, and the sunlight is AM1.5G. The sphere is far smaller than the wavelength, and a value for a range is a mean over photon energy. The dip is the lowest clear local minimum from 390 to 750 nm, and its place is only rough.", "These are the figures of the magnetic order that is given, and can change much with that order. The plasma energy and colour can be far off if the moments are false.", "The lowest plasmon is taken as the first energy at which ε₁ rises through zero with an ε₂ under 2, or under 5 if that zero is sharp. The strongest peak of energy loss can lie far higher. Over 8 eV ε₁ often grazes zero, so the plasmon can be many eV wide, and another zero could have counted. Its energy hasn't been tested against measurement.", "The remaining notes are on the crystal's structure and ground state.", "r²SCAN puts the magnetic metals Cr, Fe and Co too low in energy beside many of their compounds, so one that has been made can seem unstable, most of all where that element is among its competing phases.", "r²SCAN can give a metal moments that are too large, or that the real one lacks, and can choose the wrong order."], "caution": "The crystal's structure or ground state is in some doubt; see the notes after the results.", "values": {"unscreened_plasma_energy_of_free_electrons_eV": 7.22, "lowest_plasmon_eV": 20.2, "interband_onset_eV": null, "reflectance_percent": {"450 nm": 52, "550 nm": 54, "633 nm": 51, "650 nm": 51}, "permittivity_at_633_nm": {"ε1": -0.46, "ε2": 17}, "dip_in_reflectance": {"wavelength_nm": 670, "reflectance_percent": 50}, "interband_ε2": {"0.5 eV": 22, "0.75 eV": 12, "1 eV": 9.1, "1.25 eV": 9.1, "1.5 eV": 11, "2 eV": 17, "3 eV": 14, "5 eV": 4.0}, "plasmonic_quality_−ε1/ε2_at_633_nm": 0.03, "colour_CIELAB": {"L*": 78, "a*": -1, "b*": 1, "C*": 2}, "sunlight_absorbed_by_an_opaque_piece_percent": 35, "daylight_through_a_10_nm_film_percent": 26, "absorption_of_a_small_sphere_in_water_um2_per_um3": {"400 to 700 nm": 17, "700 to 1350 nm": 7.2}, "mean_interband_ε2_from_800_to_2500_nm": 11}, "structure": {"cell": {"a": 2.573}, "sites": [["Co", "1a", 0, 0, 0], ["Be", "1b", 0.5, 0.5, 0.5]], "relaxed_in": "r²SCAN", "starting_structure": "a measured one from the Crystallography Open Database"}, "ground_state": {"method": "r²SCAN", "program": "dft", "energy_above_hull_meV_per_atom": 4, "magnetic_order": "ferromagnetic", "kind_of_order_is_decided_in_this_method": false}, "notes_on_the_results": {"notes": ["The mean ε₁ first rises through zero at 4.78 eV, but with an ε₂ of 4.0 that is too damped to count as a plasmon. With such a loss a zero counts only if its width is under a fifth of its energy, and this one's width is 1.43 eV. The lowest zero that is sharp, or has little loss, is the plasmon at 20.20 eV.", "Up to 8 eV, the mean ε₂ of the transitions between bands has local peaks of 17 at 2.1 eV and 12 at 5.9 eV. It is already over 1 at 0.3 eV, the lowest energy that is looked at, so no onset is given. A clear window, in which it stays under 1 just above the plasmon, is looked for only where the plasmon lies under 5 eV.", "Between 0.5 and 5 eV, a small sphere of it in water absorbs with its most prominent peak at 4.44 eV, where its cross-section for each volume is 89 μm² per μm³ and ε is −1.8 + 4.7i. The sphere's plasmon needs ε₁ near −3.5 and a small ε₂.", "The remaining notes are on the crystal's structure and ground state.", "The magnetic order is undecided, since the lowest states are too close to rank with confidence."]}, "run_times": {"this_property": ["r²SCAN single point with independent-particle optics (2 atoms, 16,384 k-points, 12 empty bands, spin-polarised): 73 s on 4 vCPUs (AMD EPYC)."]}}